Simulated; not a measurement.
{"defect": "interstitial O", "place": "3.4 Å into the amorphous Al₂O₃ from interface 1, amorphous Al₂O₃ under amorphous SiO₂", "stack": "amorphous Al₂O₃ on amorphous SiO₂", "series": ["interstitial O in a stack of amorphous Al₂O₃ on amorphous SiO₂, by its depth at interface 1, amorphous Al₂O₃ under amorphous SiO₂"], "model": "The clean cell has 235 atoms and is 11.0 × 11.0 Å in the plane. It repeats 11 Å of amorphous Al₂O₃ and 13 Å of amorphous SiO₂, with no vacuum. The periodic stack has 11 Å of amorphous Al₂O₃ and 13 Å of amorphous SiO₂, with two abrupt interfaces and no hydrogen. Both glasses were melted and quenched together, with walls to keep their cations from mixing, on the learned potential NEP89, and then annealed on the learned potential PET-MAD, while a restraint kept the layers from polarising along the normal. This one was chosen from 8 that r²SCAN relaxed, by their energies, gaps, built-in fields and odd coordinations. r²SCAN aged it by keeping whichever of 140 local disturbances lowered it, and relaxed its atoms and its period at a fixed area. It is one model of many possible local structures.", "method": "Plane-wave PAW DFT in our DFT code, with waves that fade out about a cutoff of 510 eV and end at 561, the one k-point (¼, ¼, ¼) and 0.01 eV of Gaussian smearing. The meta-GGA r²SCAN and the screened hybrid HSE06 each relaxed all the atoms, at a fixed lattice. The learned potential PET-MAD, which knows no charge, relaxed 76 starts near this site and proposed 31 forms. Rough neutral single points, and then the relaxed states' orbitals, suggested which charges could be stable with the Fermi level between about -0.5 and 7.0 eV on HSE06's scale below. No charge past ±4 was tried, nor past ±2 in a cell that differs from the clean one only by an O atom or an added H. r²SCAN relaxed the likeliest forms, and some that were built by rule, with the charge +2, +1, 0, −1 or −2. In each charge that it held, it also relaxed any new form among the lowest two that another learned potential found from those forms and 32 or more distortions. That search had two rounds, whose starts and forms are counted together, repeats included. The second had more and other distortions, and handed up to twice as many forms to r²SCAN. Where the added atom had taken a like atom's site, the atoms were numbered anew so that the interstitial comes last, if that centred the model of the images better or let a lower form at the same place count. HSE06 relaxed the lowest of them and further starts, with the charge +2, +1, 0, −1 or −2. Each charge's lowest state was then solved again, in every functional, with a free spin and a search for lower electronic states. A charge counts only if it stays at the defect. Its periodic images are removed by this study's own solution of Komsa and Pasquarello's model, with a Gaussian charge and a fitted dipole between layers of calculated permittivity, lined up at the far atoms. As a check, HSE06 relaxed each state again in a cell of twice the area, without that search. A layer's band edges are calculated apart, in the same functional on a k-mesh, and lined up by the potential at its inner atoms. They are the bulk material's, and lack a thin layer's confinement, though a monolayer's are those of the lone sheet. A crystal's have r²SCAN's shift from spin–orbit coupling, which nothing else has, and a glass's lie in the tails of its bands. No energy has vibrations or temperature.", "known_errors": "Against 10 measured levels of dangling bonds at Si and SiC under SiO₂, HSE06 was 0.58 eV off on average (28% of the gap). That failed our check, as it did no better between like cases than predicting no change. On Si its +1/0 levels were on average 0.31 eV too low (28%), and its 0/−1 levels 0.13 eV too high (12%). On SiC those of a C adatom over a second-layer C, which may not be the measured centre, were 2.01 eV too high (62%). Against 46 measured levels of main-group defects in bulk crystals, placed in the middle of such stacks' channels, HSE06 gave a value for 43, and was 0.13 eV off on average (7% of the gap). That missed our marks, but beat predicting no change between like cases. Against 24 measured levels of transition metals placed likewise, HSE06 was 0.18 eV off on average (13% of the gap). That passed our check. Against 9 measured levels in insulators, which are less surely assigned, HSE06 gave a value for 7, and was 0.54 eV off on average (8% of the insulator's calculated gap), mostly too low. That missed our marks, but beat predicting no change between like cases. Against 36 measured valence offsets at insulators, HSE06 was 0.73 eV off on average (36% of their size), mostly too low. That missed our marks, but beat predicting no change between like cases. HSE06's isotropic hyperfine couplings were a median of 22% from 9 measured ones. That missed our marks, but beat predicting no change between like cases. A 4×4 k-mesh moved r²SCAN's formation energies of seven defects by up to 0.03 eV (about 1%) in a stack on Si that is 12 Å wide, and a Si vacancy's by 0.18 eV (about 5%) in one of 11 Å. The search for forms had one round unless the method says two, and it can miss a lower one, above all in a glass. After one round, a harder search put some charge over 0.1 eV lower in r²SCAN in 18 of 70 random defects, by 0.55 eV on average (19% of those formation energies) and up to 1.3. After two, a third round did so in 8 of 50 others, by 0.47 eV on average (23% of those formation energies) and up to 1.0. A state with fewer than two unpaired electrons had our DFT code's light search for lower electronic states, and its standard one lowered none of 180 such states. In 139 defects, VASP's r²SCAN levels on the same structures differed by 0.02 eV on average (0.8% of the first layer's HSE06 gap).", "notes": ["In charge +1 the atoms ended in different forms in HSE06 and r²SCAN, so part of their difference is one of structure.", "A level within about 1 eV of an edge of amorphous Al₂O₃ may be that of a carrier which the glass traps by itself, beside the defect.", "In charge +1 it lies 1.7 Å into the amorphous SiO₂ from interface 1, amorphous Al₂O₃ under amorphous SiO₂."], "conventions": "Edges, levels and orbitals count from each functional's own valence edge of amorphous Al₂O₃, where that layer comes nearest to the defect. A formation energy has the Fermi level there, and exchanges atoms with O₂ molecules. Atoms keep their numbers in the clean stack. The near atoms' places count from the defect's centre, with z across the layers. Each is at its periodic image nearest that, so a bond may cross the cell's edge. An IAO charge is an atom's charge in our DFT code's intrinsic atomic orbitals. A distortion includes any shift of whole layers against each other, which so small a cell can exaggerate.", "band_edges_eV": {"HSE06": {"amorphous Al₂O₃": {"valence": 0.0, "conduction": 5.44}, "amorphous SiO₂": {"valence": -0.52, "conduction": 6.96}}, "HISS": {"amorphous Al₂O₃": {"valence": 0.0, "conduction": 6.51}, "amorphous SiO₂": {"valence": -0.51, "conduction": 8.03}}, "TASK": {"amorphous Al₂O₃": {"valence": 0.0, "conduction": 6.12}, "amorphous SiO₂": {"valence": -0.52, "conduction": 7.98}}, "r²SCAN": {"amorphous Al₂O₃": {"valence": 0.0, "conduction": 4.37}, "amorphous SiO₂": {"valence": -0.51, "conduction": 5.85}}}, "lowest held charges as the Fermi level rises through the gap of amorphous Al₂O₃": {"HSE06": ["+1", "0", "−2"], "HISS": ["+1", "0", "−2"], "TASK": ["+1", "0", "−1", "−2"], "r²SCAN": ["+1", "0", "−2"]}, "charge_transition_levels": [{"charges": "+1/0", "eV": {"HSE06": 0.84, "HISS": 1.33, "TASK": 0.28, "r²SCAN": 0.09}, "against amorphous Al₂O₃": {"in the gap": ["HSE06", "HISS", "TASK", "r²SCAN"]}, "in_HSE06": {"both_charges_can_be_the_lowest": true, "mass_weighted_distortion_angstrom_root_u": 20.8, "note": "The two charges differ in their bonds, so the distortion and any relaxation energy include that rebonding, which may have a barrier.", "from the edges of amorphous Al₂O₃, eV": {"over_valence": 0.84, "under_conduction": 4.6}, "from the edges of amorphous SiO₂, eV": {"over_valence": 1.36, "under_conduction": 6.11}, "at the fixed atoms of charge +1": {"vertical_level_eV": 3.22, "relaxation_energy_eV": 2.38}, "at the fixed atoms of charge 0": {"vertical_level_eV": -0.29}, "eV in a cell of twice the area": 0.82}}, {"charges": "0/−1", "eV": {"HSE06": 2.13, "HISS": 2.93, "TASK": 0.84, "r²SCAN": 0.94}, "against amorphous Al₂O₃": {"in the gap": ["HSE06", "HISS", "TASK", "r²SCAN"]}, "in_HSE06": {"both_charges_can_be_the_lowest": false, "mass_weighted_distortion_angstrom_root_u": 10.5, "note": "The two charges differ in their bonds, so the distortion and any relaxation energy include that rebonding, which may have a barrier.", "from the edges of amorphous Al₂O₃, eV": {"over_valence": 2.13, "under_conduction": 3.31}, "from the edges of amorphous SiO₂, eV": {"over_valence": 2.65, "under_conduction": 4.82}, "eV in a cell of twice the area": 2.2}}, {"charges": "0/−2", "eV": {"HSE06": 1.83, "HISS": 2.46, "TASK": 0.84, "r²SCAN": 0.91}, "against amorphous Al₂O₃": {"in the gap": ["HSE06", "HISS", "TASK", "r²SCAN"]}, "in_HSE06": {"both_charges_can_be_the_lowest": true, "mass_weighted_distortion_angstrom_root_u": 10.9, "note": "The two charges differ in their bonds, so the distortion and any relaxation energy include that rebonding, which may have a barrier.", "note_on_the_distortion": "Its largest move is O206's, about 5 Å from the defect, and may be a rearrangement of the stack's own. The atoms within 5 Å of the defect give 7.3 Å√u.", "from the edges of amorphous Al₂O₃, eV": {"over_valence": 1.83, "under_conduction": 3.61}, "from the edges of amorphous SiO₂, eV": {"over_valence": 2.35, "under_conduction": 5.13}, "eV in a cell of twice the area": 1.84}}, {"charges": "−1/−2", "eV": {"HSE06": 1.53, "HISS": 2.0, "TASK": 0.85, "r²SCAN": 0.87}, "against amorphous Al₂O₃": {"in the gap": ["HSE06", "HISS", "TASK", "r²SCAN"]}, "in_HSE06": {"both_charges_can_be_the_lowest": false, "mass_weighted_distortion_angstrom_root_u": 3.1, "from the edges of amorphous Al₂O₃, eV": {"over_valence": 1.53, "under_conduction": 3.91}, "from the edges of amorphous SiO₂, eV": {"over_valence": 2.04, "under_conduction": 5.43}, "at the fixed atoms of charge −1": {"vertical_level_eV": 3.36, "relaxation_energy_eV": 1.83}, "eV in a cell of twice the area": 1.49}}], "U = E(q+1) + E(q−1) − 2E(q), in eV, by q": {"0": {"HSE06": 1.29, "HISS": 1.6, "TASK": 0.56, "r²SCAN": 0.85}, "−1": {"HSE06": -0.61, "HISS": -0.93, "TASK": 0.01, "r²SCAN": -0.08}}, "charge_states": [{"charge": "+1", "formation_energy_eV": {"HSE06": 0.23, "HISS": -0.33, "r²SCAN": 0.86}, "in_HSE06": {"net_spin_moment_mu_B": 1, "atoms": [{"atom": "O236", "bonds_angstrom": {"O171": 1.31, "Si131": 1.762}, "bond_angles_degrees": [114.0], "iao_charge": -0.25}, {"atom": "O171", "bonds_angstrom": {"O236": 1.31, "Al4": 1.956}, "bond_angles_degrees": [100.6], "iao_charge": -0.14, "iao_charge_in_the_clean_stack": -0.93}, {"atom": "Si131", "bonds_angstrom": {"O222": 1.571, "O80": 1.601, "O170": 1.603, "O236": 1.762}, "bond_angles_degrees": [100.2, 100.4, 107.1, 114.1, 115.6, 116.5], "iao_charge": 1.87, "iao_charge_in_the_clean_stack": 1.83}], "new_bonds_angstrom": {"Si131–O236": 1.76, "O171–O236": 1.31}, "broken_bonds_angstrom": {"Si131–O171": 2.59}, "largest_move_of_a_host_atom_angstrom": {"within 5 Å": 0.86, "beyond": 0.19}, "hirshfeld_spins": {"O171": 0.56, "O236": 0.36}, "hyperfine_couplings_MHz": [{"atom": "O171", "isotope": "O-17", "isotropic": -54.0, "principal_values": [-264.6, 49.9, 52.8]}, {"atom": "O236", "isotope": "O-17", "isotropic": -47.4, "principal_values": [-186.9, 20.3, 24.3]}, {"atom": "O224", "isotope": "O-17", "isotropic": -10.8, "principal_values": [-18.9, -6.8, -6.6]}, {"atom": "Al4", "isotope": "Al-27", "isotropic": -10.6, "principal_values": [-12.2, -11.8, -7.8]}], "localised_orbitals": [{"eV": 1.77, "spin": "down", "filling": 0.0, "share_on_the_near_atoms": 0.99, "largest_shares": {"O171": 0.54, "O236": 0.36}}], "included_correction_for_periodic_images_eV": 0.19, "near_atoms_angstrom": {"O58": [0.19, 0.8, 0.48], "Al33": [0.93, 0.6, -1.16], "O125": [-0.31, -2.13, 0.28], "Al31": [-1.38, 1.45, 0.96], "O212": [-0.23, 0.88, -2.43], "Al23": [1.89, 1.64, 0.96], "O56": [-2.11, 1.58, -0.7], "O218": [2.39, -0.11, 1.5], "Al32": [-1.99, -2.01, -0.27], "O75": [1.8, 2.07, -0.76], "Al44": [-1.92, 0.4, -2.09], "O64": [-1.94, 0.26, 2.24], "O223": [-1.81, -1.35, -1.95], "O73": [2.31, -0.21, -1.88], "O113": [0.6, -2.22, -2.22], "O207": [0.15, -1.14, 3.0], "Al4": [1.96, -1.15, 2.95], "O171": [2.14, -1.01, 4.89], "O236": [2.29, 0.29, 5.02], "O80": [4.87, 0.35, 5.15], "Si131": [3.62, 0.76, 6.07], "O170": [3.33, 2.33, 6.23], "O222": [3.47, -0.06, 7.4]}}, "change of HSE06's formation energy in a cell of twice the area, eV": 0.02, "higher_forms_without_the_electronic_search": {"HSE06": [{"eV_higher": 0.1, "net_spin_moment_mu_B": 1, "new_bonds_angstrom": {"Al33–O113": 2.09, "Al33–O236": 1.9, "O58–O236": 1.32}, "broken_bonds_angstrom": {"Al33–O58": 2.73}}], "r²SCAN": [{"eV_higher": 0.13, "net_spin_moment_mu_B": 1, "new_bonds_angstrom": {"Si131–O236": 1.76, "O171–O236": 1.34}, "broken_bonds_angstrom": {"Si131–O171": 2.6}}, {"eV_higher": 0.34, "net_spin_moment_mu_B": 1, "new_bonds_angstrom": {"O171–O236": 1.35}}, {"eV_higher": 0.42, "net_spin_moment_mu_B": 1, "new_bonds_angstrom": {"Si131–O236": 1.76, "O171–O236": 1.31}, "broken_bonds_angstrom": {"Si131–O171": 2.8}}]}}, {"charge": "0", "formation_energy_eV": {"HSE06": 1.07, "HISS": 1.0, "r²SCAN": 0.96}, "in_HSE06": {"net_spin_moment_mu_B": 0, "atoms": [{"atom": "O236", "bonds_angstrom": {"O58": 1.44, "Al33": 1.787}, "bond_angles_degrees": [105.1], "iao_charge": -0.46}, {"atom": "Al8", "bonds_angstrom": {"O207": 1.82, "O125": 1.826, "O178": 1.883, "O77": 1.93, "O118": 1.935}, "iao_charge": 1.33, "iao_charge_in_the_clean_stack": 1.31}, {"atom": "O116", "bonds_angstrom": {"Al52": 1.753, "Al9": 1.938, "Al47": 1.973}, "bond_angles_degrees": [85.0, 110.7, 162.7], "iao_charge": -0.89, "iao_charge_in_the_clean_stack": -0.86}, {"atom": "Al33", "bonds_angstrom": {"O73": 1.709, "O212": 1.741, "O75": 1.757, "O236": 1.787}, "bond_angles_degrees": [97.2, 99.4, 100.0, 108.4, 112.7, 136.0], "iao_charge": 1.36, "iao_charge_in_the_clean_stack": 1.38}, {"atom": "O58", "bonds_angstrom": {"O236": 1.44, "Al31": 1.78, "Al23": 1.899}, "bond_angles_degrees": [100.5, 109.8, 146.1], "iao_charge": -0.46, "iao_charge_in_the_clean_stack": -0.9}], "new_bonds_angstrom": {"Al33–O236": 1.79, "O58–O236": 1.44}, "broken_bonds_angstrom": {"Al8–O116": 2.59, "Al33–O58": 2.57}, "largest_move_of_a_host_atom_angstrom": {"within 5 Å": 0.51, "beyond": 0.16}, "localised_orbitals": [{"eV": 0.22, "spin": "both", "filling": 1.0, "share_on_the_near_atoms": 0.78, "largest_shares": {"O236": 0.28, "O125": 0.25, "O58": 0.19, "O116": 0.11}}], "included_correction_for_periodic_images_eV": 0.0, "near_atoms_angstrom": {"O236": [0.0, 0.0, 0.0], "O58": [0.12, 1.11, 0.9], "Al33": [1.02, 0.43, -1.41], "O125": [-0.3, -2.37, 0.4], "Al31": [-1.59, 1.58, 1.07], "O212": [-0.22, 0.89, -2.54], "O75": [1.77, 1.89, -0.78], "O56": [-2.08, 1.64, -0.67], "Al23": [1.93, 1.69, 0.98], "Al44": [-1.85, 0.4, -2.02], "Al32": [-1.94, -2.01, -0.19], "O218": [2.41, -0.03, 1.56], "O223": [-1.76, -1.35, -1.9], "O113": [0.65, -2.13, -2.13], "O64": [-2.02, 0.36, 2.32], "O207": [0.16, -0.97, 3.06], "O73": [2.4, -0.21, -2.16], "Al8": [-0.16, -2.54, 2.21], "Al9": [0.58, -3.48, -0.75], "O118": [-2.09, -2.41, 2.22], "O178": [1.71, -2.67, 2.39], "O116": [0.57, -4.61, 0.82], "Al52": [1.99, -4.32, 1.81], "Al47": [-1.25, -5.11, 0.24], "O77": [-0.52, -3.73, 3.69]}}, "change of HSE06's formation energy in a cell of twice the area, eV": 0.0, "higher_forms_without_the_electronic_search": {"HSE06": [{"eV_higher": 0.14, "net_spin_moment_mu_B": 0, "new_bonds_angstrom": {"Al4–O236": 1.87, "Al13–O236": 1.98, "O178–O236": 1.41}, "broken_bonds_angstrom": {"Al4–O178": 2.8, "Al8–O116": 2.6}}], "r²SCAN": [{"eV_higher": 0.14, "net_spin_moment_mu_B": 2, "new_bonds_angstrom": {"Al23–O236": 1.71, "Al31–O236": 1.83, "Al32–O58": 2.06, "Al39–O236": 1.82}, "broken_bonds_angstrom": {"Al23–O58": 3.16, "Al23–O94": 2.86}}, {"eV_higher": 0.17, "net_spin_moment_mu_B": 0, "new_bonds_angstrom": {"Al4–O236": 1.87, "Al13–O236": 1.97, "O178–O236": 1.45}, "broken_bonds_angstrom": {"Al4–O178": 2.81, "Al8–O116": 2.62}}, {"eV_higher": 0.48, "net_spin_moment_mu_B": 0, "new_bonds_angstrom": {"Al4–O236": 2.1, "Si131–O236": 1.67, "O171–O236": 1.53}, "broken_bonds_angstrom": {"Si131–O171": 2.53}}, {"eV_higher": 0.86, "net_spin_moment_mu_B": 0, "new_bonds_angstrom": {"Si131–O236": 1.68, "O170–O236": 1.51}, "broken_bonds_angstrom": {"Si131–O170": 2.63}}, {"eV_higher": 0.93, "net_spin_moment_mu_B": 0, "new_bonds_angstrom": {"Si149–O236": 1.65, "O196–O236": 1.54}}, {"eV_higher": 1.08, "net_spin_moment_mu_B": 0, "new_bonds_angstrom": {"O107–O236": 1.45, "Si161–O236": 1.65}, "broken_bonds_angstrom": {"O107–Si161": 2.59}}, {"eV_higher": 1.14, "net_spin_moment_mu_B": 0, "new_bonds_angstrom": {"Si133–O236": 1.65, "O195–O236": 1.47}, "broken_bonds_angstrom": {"Si133–O195": 2.35}}, {"eV_higher": 1.32, "net_spin_moment_mu_B": 0, "new_bonds_angstrom": {"Al4–O236": 1.84, "Al5–O89": 2.2, "Al33–O218": 1.95, "O203–O236": 1.53}, "broken_bonds_angstrom": {"Al4–O218": 3.48}}]}}, {"charge": "−1", "formation_energy_eV": {"HSE06": 3.2, "HISS": 3.92, "r²SCAN": 1.9}, "in_HSE06": {"net_spin_moment_mu_B": 1, "atoms": [{"atom": "O236", "bonds_angstrom": {"Al33": 1.847, "Al32": 1.91, "Al31": 2.03, "Al44": 2.1}, "bond_angles_degrees": [86.2, 87.7, 96.3, 109.3, 115.6, 135.1], "iao_charge": -0.82}, {"atom": "O125", "bonds_angstrom": {"Al9": 1.897, "Al8": 1.919, "Al32": 1.926}, "bond_angles_degrees": [103.4, 111.6, 130.3], "iao_charge": -0.61, "iao_charge_in_the_clean_stack": -0.89}, {"atom": "O116", "bonds_angstrom": {"Al52": 1.833, "Al9": 1.913, "Al47": 2.157}, "bond_angles_degrees": [82.7, 116.7, 160.0], "iao_charge": -0.72, "iao_charge_in_the_clean_stack": -0.86}, {"atom": "Al8", "bonds_angstrom": {"O207": 1.797, "O178": 1.862, "O77": 1.886, "O118": 1.888, "O125": 1.919}, "iao_charge": 1.33, "iao_charge_in_the_clean_stack": 1.31}, {"atom": "Al33", "bonds_angstrom": {"O73": 1.744, "O212": 1.761, "O75": 1.775, "O236": 1.847}, "bond_angles_degrees": [89.7, 94.7, 103.9, 105.4, 117.2, 140.5], "iao_charge": 1.37, "iao_charge_in_the_clean_stack": 1.38}, {"atom": "O58", "bonds_angstrom": {"Al31": 1.746, "Al23": 1.758, "Al39": 1.858}, "bond_angles_degrees": [94.6, 95.6, 141.6], "iao_charge": -0.95, "iao_charge_in_the_clean_stack": -0.9}, {"atom": "Al39", "bonds_angstrom": {"O94": 1.786, "O196": 1.794, "O213": 1.839, "O122": 1.848, "O58": 1.858}, "iao_charge": 1.32, "iao_charge_in_the_clean_stack": 1.32}, {"atom": "O206", "bonds_angstrom": {"Si133": 1.581, "Al6": 1.74}, "bond_angles_degrees": [128.1], "iao_charge": -0.95, "iao_charge_in_the_clean_stack": -0.91}], "new_bonds_angstrom": {"Al31–O236": 2.03, "Al32–O236": 1.91, "Al33–O236": 1.85, "Al39–O58": 1.86, "Al44–O236": 2.1}, "broken_bonds_angstrom": {"Al8–O116": 2.51, "Al33–O58": 2.93, "Al39–O206": 3.01}, "largest_move_of_a_host_atom_angstrom": {"within 5 Å": 1.17, "beyond": 0.73}, "hirshfeld_spins": {"O125": 0.51, "O116": 0.35, "O236": 0.1}, "hyperfine_couplings_MHz": [{"atom": "O125", "isotope": "O-17", "isotropic": -35.9, "principal_values": [-225.8, 58.8, 59.3]}, {"atom": "O116", "isotope": "O-17", "isotropic": -56.5, "principal_values": [-181.1, 5.5, 6.1]}, {"atom": "O236", "isotope": "O-17", "isotropic": -31.2, "principal_values": [-68.7, -12.6, -12.4]}, {"atom": "Al9", "isotope": "Al-27", "isotropic": -28.8, "principal_values": [-30.2, -29.3, -26.9]}], "localised_orbitals": [{"eV": 2.53, "spin": "down", "filling": 0.0, "share_on_the_near_atoms": 0.61, "largest_shares": {"O125": 0.48, "O116": 0.33, "O236": 0.09}}], "included_correction_for_periodic_images_eV": 0.08, "near_atoms_angstrom": {"O236": [-0.71, -0.19, -0.26], "Al33": [0.8, 0.38, -1.17], "O58": [0.25, 1.32, 1.55], "Al31": [-1.38, 1.31, 0.93], "O125": [-0.04, -2.33, 0.45], "Al32": [-1.75, -1.79, -0.24], "O75": [1.53, 1.91, -0.65], "O212": [-0.21, 0.84, -2.54], "Al44": [-1.83, 0.35, -1.96], "O56": [-2.13, 1.69, -0.72], "Al23": [1.89, 1.78, 1.12], "O218": [2.46, 0.0, 1.61], "O73": [2.27, -0.25, -1.86], "O64": [-1.95, 0.31, 2.4], "O223": [-1.9, -1.44, -2.07], "O113": [0.56, -2.24, -2.16], "O207": [0.24, -0.92, 3.22], "Al8": [-0.06, -2.47, 2.37], "Al9": [0.61, -3.54, -0.86], "O213": [-1.6, 2.95, 1.76], "O118": [-1.95, -2.4, 2.22], "Al39": [-0.04, 2.74, 2.72], "O178": [1.79, -2.61, 2.5], "O94": [1.34, 3.45, 1.84], "O196": [-0.28, 1.58, 4.07], "O116": [0.55, -4.38, 0.86], "Al52": [2.06, -4.23, 1.9], "Al47": [-1.37, -5.07, 0.16], "O77": [-0.43, -3.76, 3.7], "Al6": [2.95, 3.82, 2.5], "O206": [2.72, 2.82, 3.9], "O122": [-0.75, 4.05, 3.81], "Si133": [2.51, 3.28, 5.4]}}, "change of HSE06's formation energy in a cell of twice the area, eV": 0.06, "higher_forms_without_the_electronic_search": {"HSE06": [{"eV_higher": 0.74, "net_spin_moment_mu_B": 1, "new_bonds_angstrom": {"Al11–O85": 2.04, "Al23–O196": 2.16, "Si149–O236": 1.64}, "broken_bonds_angstrom": {"Al30–O175": 2.49}}, {"eV_higher": 0.78, "net_spin_moment_mu_B": 1, "new_bonds_angstrom": {"Al4–O236": 1.86, "Al5–O89": 2.2, "Al33–O218": 1.94, "Si148–O236": 1.77}, "broken_bonds_angstrom": {"Al4–O218": 3.56}}], "r²SCAN": [{"eV_higher": 0.83, "net_spin_moment_mu_B": 1, "new_bonds_angstrom": {"Al4–O236": 1.85, "Al5–O89": 2.15, "Al33–O218": 1.93, "Si148–O236": 1.75}, "broken_bonds_angstrom": {"Al4–O218": 3.57}}, {"eV_higher": 1.04, "net_spin_moment_mu_B": 1, "new_bonds_angstrom": {"Al11–O85": 2.09, "Al23–O236": 2.14, "Al39–O236": 1.75, "Si149–O236": 1.74}, "broken_bonds_angstrom": {"Al39–O196": 2.81}}, {"eV_higher": 1.11, "net_spin_moment_mu_B": 1, "new_bonds_angstrom": {"Al23–O236": 2.0, "Al39–O236": 1.8, "Si149–O236": 1.82}}, {"eV_higher": 2.46, "net_spin_moment_mu_B": 1, "new_bonds_angstrom": {"Al11–O121": 2.09, "Al32–O118": 1.97, "Al39–O236": 1.93, "Si161–O236": 1.76}, "broken_bonds_angstrom": {"Al39–O213": 2.81}}]}}, {"charge": "−2", "formation_energy_eV": {"HSE06": 4.73, "HISS": 5.92, "r²SCAN": 2.77}, "in_HSE06": {"net_spin_moment_mu_B": 0, "atoms": [{"atom": "O236", "bonds_angstrom": {"Al33": 1.832, "Al32": 1.937, "Al31": 1.951, "Al44": 1.957}, "bond_angles_degrees": [89.3, 90.9, 100.2, 112.2, 116.3, 130.6], "iao_charge": -0.86}, {"atom": "Al8", "bonds_angstrom": {"O125": 1.815, "O207": 1.817, "O178": 1.879, "O118": 1.912, "O77": 1.943}, "iao_charge": 1.33, "iao_charge_in_the_clean_stack": 1.31}, {"atom": "O116", "bonds_angstrom": {"Al52": 1.765, "Al9": 1.902, "Al47": 2.026}, "bond_angles_degrees": [82.5, 112.7, 161.4], "iao_charge": -0.89, "iao_charge_in_the_clean_stack": -0.86}, {"atom": "Al33", "bonds_angstrom": {"O73": 1.751, "O212": 1.766, "O75": 1.781, "O236": 1.832}, "bond_angles_degrees": [87.5, 93.8, 104.4, 105.7, 115.4, 144.2], "iao_charge": 1.38, "iao_charge_in_the_clean_stack": 1.38}, {"atom": "O58", "bonds_angstrom": {"Al31": 1.754, "Al23": 1.761, "Al39": 1.855}, "bond_angles_degrees": [94.6, 95.5, 141.0], "iao_charge": -0.95, "iao_charge_in_the_clean_stack": -0.9}, {"atom": "Al39", "bonds_angstrom": {"O94": 1.773, "O196": 1.792, "O213": 1.83, "O122": 1.855, "O58": 1.855}, "iao_charge": 1.32, "iao_charge_in_the_clean_stack": 1.32}, {"atom": "O206", "bonds_angstrom": {"Si133": 1.576, "Al6": 1.74}, "bond_angles_degrees": [127.6], "iao_charge": -0.95, "iao_charge_in_the_clean_stack": -0.91}], "new_bonds_angstrom": {"Al31–O236": 1.95, "Al32–O236": 1.94, "Al33–O236": 1.83, "Al39–O58": 1.86, "Al44–O236": 1.96}, "broken_bonds_angstrom": {"Al8–O116": 2.67, "Al33–O58": 2.93, "Al39–O206": 3.12}, "largest_move_of_a_host_atom_angstrom": {"within 5 Å": 1.13, "beyond": 0.84}, "included_correction_for_periodic_images_eV": 0.41, "near_atoms_angstrom": {"O236": [-0.77, -0.07, -0.35], "Al33": [0.79, 0.4, -1.2], "O58": [0.24, 1.28, 1.54], "Al31": [-1.38, 1.31, 0.88], "O125": [-0.13, -2.31, 0.47], "Al32": [-1.69, -1.77, -0.26], "O75": [1.53, 1.92, -0.64], "Al44": [-1.81, 0.39, -1.94], "O212": [-0.2, 0.88, -2.58], "Al23": [1.89, 1.75, 1.13], "O56": [-2.18, 1.76, -0.74], "O218": [2.46, -0.04, 1.61], "O73": [2.28, -0.22, -1.88], "O64": [-1.95, 0.3, 2.37], "O113": [0.58, -2.19, -2.13], "O223": [-1.9, -1.42, -2.1], "O207": [0.24, -0.97, 3.19], "Al8": [-0.09, -2.5, 2.27], "Al9": [0.6, -3.5, -0.71], "O213": [-1.59, 2.94, 1.75], "Al39": [-0.05, 2.69, 2.71], "O118": [-2.0, -2.42, 2.29], "O178": [1.77, -2.69, 2.47], "O94": [1.36, 3.38, 1.9], "O196": [-0.28, 1.54, 4.07], "O116": [0.61, -4.63, 0.82], "Al52": [2.0, -4.34, 1.88], "Al47": [-1.28, -5.04, 0.2], "O77": [-0.43, -3.78, 3.69], "Al6": [2.98, 3.77, 2.52], "O206": [2.82, 2.78, 3.94], "O122": [-0.75, 4.01, 3.81], "Si133": [2.53, 3.25, 5.41]}}, "change of HSE06's formation energy in a cell of twice the area, eV": 0.03, "higher_forms_without_the_electronic_search": {"HSE06": [{"eV_higher": 0.07, "net_spin_moment_mu_B": 0, "new_bonds_angstrom": {"Al4–O196": 2.17, "Al5–O89": 1.84, "Al11–O121": 1.88, "Al13–O178": 1.94, "Al31–O236": 1.79, "Al32–O118": 1.88, "Al32–O236": 1.76, "Al44–O236": 1.88}, "broken_bonds_angstrom": {"Al4–O178": 3.01, "Al5–O99": 2.74, "Al8–O77": 2.79, "Al11–O118": 2.3, "Al30–O175": 3.23, "Al31–O64": 2.38, "Al32–O223": 2.8, "Al37–O197": 2.91, "Al39–O206": 3.16}}], "r²SCAN": [{"eV_higher": 0.04, "net_spin_moment_mu_B": 0, "new_bonds_angstrom": {"Al4–O196": 2.16, "Al5–O89": 1.84, "Al11–O121": 1.89, "Al13–O178": 1.95, "Al31–O236": 1.79, "Al32–O118": 1.88, "Al32–O236": 1.76, "Al44–O236": 1.88}, "broken_bonds_angstrom": {"Al4–O178": 3.04, "Al5–O99": 2.76, "Al8–O77": 2.8, "Al11–O118": 2.29, "Al30–O175": 3.21, "Al31–O64": 2.35, "Al32–O223": 2.79, "Al37–O197": 2.93, "Al39–O206": 3.14}}, {"eV_higher": 0.29, "net_spin_moment_mu_B": 0, "new_bonds_angstrom": {"Al5–O89": 2.0, "Al11–O121": 1.91, "Al31–O236": 1.81, "Al32–O118": 1.88, "Al32–O236": 1.75, "Al44–O236": 1.86}, "broken_bonds_angstrom": {"Al8–O77": 2.59, "Al30–O175": 3.05, "Al32–O223": 2.76, "Al37–O197": 2.65, "Al39–O206": 3.19}}, {"eV_higher": 1.61, "net_spin_moment_mu_B": 0, "new_bonds_angstrom": {"Al4–O236": 1.73, "Al5–O89": 2.05, "Al11–O121": 2.01, "Al32–O118": 1.94, "Al33–O218": 1.92, "Si148–O236": 1.64}, "broken_bonds_angstrom": {"Al4–O218": 3.8, "Al30–O175": 2.69, "Al37–O197": 2.46}}, {"eV_higher": 3.68, "net_spin_moment_mu_B": 0, "new_bonds_angstrom": {"Al11–O121": 2.06, "Al32–O118": 1.94, "Al39–O236": 1.82, "Si133–O236": 1.81, "Si161–O236": 1.74}, "broken_bonds_angstrom": {"Al39–O213": 2.92}}]}}], "to_add_to_HSE06's_formation_energies_eV": {"with O from amorphous Al₂O₃ that is in equilibrium with the element Al": 5.0}, "HSE06's levels beyond that range, without the electronic search, eV": {"+2/+1": -1.34}, "charges_tried_and_not_held": {"r²SCAN": {"+2": "a hole lay in the stack's own filled states, wholly or in part"}}, "agreement_of_the_functionals": {"formation_energies_of_one_sign": "3 of 4"}, "run_times": ["r²SCAN relaxation in our DFT code (235 atoms): 40 s on 16 vCPUs (AMD EPYC).", "search of the defect's forms with the learned potential PET-MAD, 2 runs (236 atoms): 583 to 812 s each on 16 vCPUs (AMD EPYC).", "r²SCAN single point with a search for lower states in our DFT code (235 atoms): 67 s on 16 vCPUs (AMD EPYC).", "r²SCAN rough single points on the proposed forms in our DFT code, 8 runs (236 atoms): 88 to 208 s each on 16 vCPUs (AMD EPYC 9755, Intel Xeon 6975P-C, Intel Xeon Platinum 8175M, Intel Xeon Platinum 8488C).", "r²SCAN relaxation in our DFT code, 35 runs (235 to 236 atoms): 9 to 32 s each on one H100.", "relaxations with a learned potential, and not DFT, 8 runs (236 atoms): 7 to 29 s each on one shared H100.", "r²SCAN single point with a search for lower states in our DFT code, 9 runs (236 atoms): 10 to 12 s each on one H100.", "HSE06 relaxation in our DFT code, 2 runs (235 to 470 atoms): 16 to 18 s each on one H200.", "HSE06 single point with a search for lower states in our DFT code (235 atoms): 25 s on one H200.", "HSE06 relaxation in our DFT code, 14 runs (236 to 471 atoms): 13 to 92 s each on one H100.", "HSE06 single point with a search for lower states in our DFT code, 11 runs (236 atoms): 25 to 122 s each on one H100.", "HISS single point with a search for lower states in our DFT code, 4 runs (236 atoms): 40 to 62 s each on one H100.", "HISS single point with a search for lower states in our DFT code (235 atoms): 36 s on one H200.", "TASK single point with a search for lower states in our DFT code, 4 runs (236 atoms): 11 to 28 s each on one H100.", "TASK single point with a search for lower states in our DFT code (235 atoms): 71 s on 16 vCPUs (AMD EPYC)."]}